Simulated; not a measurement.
{"formula": "La6Ir3Ag", "space_group": "P2_1/m", "property": "electric field gradients and quadrupole couplings", "method": {"name": "r²SCAN", "program": "dft", "known_error": "These runs use's own PAW data, which differ from the ground state's."}, "notes": ["The gradients are for atoms at rest. Vzz is the tensor's principal value of largest size. A coupling is the size of eQVzz/h, for the isotope's tabulated quadrupole moment Q (Stone, IAEA, INDC(NDS)-0833, 2021). A site's number counts its element's sites in the structure's order.", "Spin–orbit coupling is left out, which can move the gradients at and beside Ir. In our tests it moved some heavy elements' by next to nothing, and Bi's in Bi₂Se₃ by over half."], "caution": "Some of these results are doubtful; see the notes after them.", "values": {"sites": {"La1": {"Vzz_1e21_V_per_m2": 7.7, "asymmetry": 0.43, "isotope": "139La", "quadrupole_coupling_size_MHz": 38.3, "highest_NQR_line_MHz": 8.06}, "La2": {"Vzz_1e21_V_per_m2": 6.75, "asymmetry": 0.04, "isotope": "139La", "quadrupole_coupling_size_MHz": 33.6, "highest_NQR_line_MHz": 7.2}, "La3": {"Vzz_1e21_V_per_m2": 6.03, "asymmetry": 0.5, "isotope": "139La", "quadrupole_coupling_size_MHz": 30.0, "highest_NQR_line_MHz": 6.26}, "La4": {"Vzz_1e21_V_per_m2": 3.76, "asymmetry": 0.64, "isotope": "139La", "quadrupole_coupling_size_MHz": 18.7, "highest_NQR_line_MHz": 3.84}, "La5": {"Vzz_1e21_V_per_m2": 6.75, "asymmetry": 0.67, "isotope": "139La", "quadrupole_coupling_size_MHz": 33.6, "highest_NQR_line_MHz": 6.86}, "La6": {"Vzz_1e21_V_per_m2": -1.08, "asymmetry": 0.02, "isotope": "139La", "quadrupole_coupling_size_MHz": 5.36, "highest_NQR_line_MHz": 1.15}, "Ir1": {"Vzz_1e21_V_per_m2": -10.9, "asymmetry": 0.87, "Vzz_axis": "at 77° to its shortest bond (to La)", "isotope": "191Ir", "quadrupole_coupling_size_MHz": 216, "highest_NQR_line_MHz": 120}, "Ir2": {"Vzz_1e21_V_per_m2": -14.4, "asymmetry": 0.34, "Vzz_axis": "at 54° to its shortest bond (to La)", "isotope": "191Ir", "quadrupole_coupling_size_MHz": 284, "highest_NQR_line_MHz": 145}, "Ir3": {"Vzz_1e21_V_per_m2": -21.0, "asymmetry": 0.49, "Vzz_axis": "at 81° to its shortest bond (to La)", "isotope": "191Ir", "quadrupole_coupling_size_MHz": 415, "highest_NQR_line_MHz": 216}, "Ag": {"Vzz_1e21_V_per_m2": -4.11, "asymmetry": 0.66}}}, "structure": {"cell": {"a": 12.237, "b": 4.281, "c": 12.289, "beta": 109.62}, "sites": [["La", "2e", 0.0454, 0.25, 0.372], ["La", "2e", 0.2386, 0.25, 0.7895], ["La", "2e", 0.411, 0.25, 0.5703], ["La", "2e", 0.447, 0.25, 0.1054], ["La", "2e", 0.7359, 0.25, 0.7329], ["La", "2e", 0.9042, 0.25, 0.0485], ["Ir", "2e", 0.4217, 0.25, 0.3394], ["Ir", "2e", 0.669, 0.25, 0.0481], ["Ir", "2e", 0.997, 0.25, 0.7973], ["Ag", "2e", 0.7994, 0.25, 0.4359]], "relaxed_in": "r²SCAN", "starting_structure": "a calculated one from the Alexandria database"}, "ground_state": {"method": "r²SCAN", "program": "dft", "energy_above_hull_meV_per_atom": 8, "magnetic_order": "none"}, "notes_on_the_results": {"notes": ["By Löwdin's projections in the DFT code, Ir1's d orbitals hold 8.12 electrons, and dxy + dx²−y² − (dxz + dyz)/2 − dz² is 0.00, with z along the axis of Vzz; Ir2's d orbitals hold 8.14 electrons, and dxy + dx²−y² − (dxz + dyz)/2 − dz² is −0.03, with z along the axis of Vzz; Ir3's d orbitals hold 8.09 electrons, and dxy + dx²−y² − (dxz + dyz)/2 − dz² is −0.02, with z along the axis of Vzz. These counts move charge from anions to cations, so they compare only between sites with like neighbours, and to about 0.03 electron. A positive imbalance makes Vzz more positive, but uneven p orbitals, which aren't counted, often outweigh it.", "The gradient at Ir1, Ir2 and Ir3 is less sure than the known error says.", "At La1, La2, La3, La4, La5, La6 and Ag, a coarser mesh of k-points may change the gradient by up to a quarter, or by 0.04 × 10²¹ V/m² where it is small.", "Where the asymmetry is near 1, Vzz's sign and axis say little."]}, "run_times": {"this_property": ["r²SCAN single point with electric field gradients (20 atoms, 360 k-points): 85 s on 16 vCPUs (Intel Xeon).", "r²SCAN single point with electric field gradients on a coarser k-mesh as a check (20 atoms, 144 k-points): 3.2 min on 4 vCPUs (Intel Xeon).", "r²SCAN single point (20 atoms, 144 k-points): 53 s on 16 vCPUs (AMD EPYC).", "Together these used 50 vCPU-minutes."]}}